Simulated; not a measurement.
{"formula": "GaAl7N8", "space_group": "Cm", "property": "a dopant's or impurity's charge states, levels and formation energy", "of": {"defect": "La on Ga's site"}, "series": ["Guests on Ga's site in GaAl7N8 (Cm)", "La on Ga's site in different crystals"], "results": {"r²SCAN": {"method": {"name": "r²SCAN supercell at one k-point, searched from several starting structures in PBEsol, corrected for its size, and set against HSE06's band edges, with the energies of the states that are stable or nearly so from a larger supercell of 128 atoms", "program": "VASP 6.6.1 for the supercells and the alignment of the band edges, and our DFT code for the host's permittivities, gap in HSE06 and competing phases, with our own scripts for the search, the relaxations and the size correction", "known_error": "As it's run here, against 16 measured levels of s and p elements on a site (12 in Si or Ge), this method was 0.09 eV off on average, or 7% of the gap (34% at worst), where guessing mid-gap is 31% off. That passed our mark. It gave no value for 2 more. The tests of the method as it's run here weren't blind: the calculation, and our rules for which values count, were refined after results on those cases had been seen, though nothing was fitted to them. Localised holes have come out as much as 0.8 eV too deep, which for Zn in Ga₂O₃ was 108% of the measured depth. Formation energies were checked only for 8 interstitial 3d metals in Si, and were 0.43 eV (16%) from measured ones on average, and mostly too low.", "formation_energies": "They are VASP's, all raised by 0.07 eV, which is our DFT code's difference from it on single points at a charge of 0, each with its own elements. That is because VASP's PAW files here are lighter."}, "values": {"host_band_gap_in_HSE06_eV": 5.23, "stable_charges": [1, 0], "transition_levels": [{"charges": "+1/0", "rests_on": "the carrier's orbital in the distorted cell without it, which avoids self-interaction", "above_valence_band_eV": 0.94, "below_conduction_band_eV": 4.29, "kind": "hole localised at the defect"}], "formation_energy_with_fermi_level_at_valence_band_top_eV": {"+1": 2.58, "0": 3.52, "-1": 9.3}, "formation_energy_with_fermi_level_in_mid_gap_eV": 3.52, "growth_for_these_energies": {"favours_the_defect": "most", "chemical_potentials_from_elements_at_0_K_eV": {"La": -2.21, "Ga": -0.27}, "in_equilibrium_with": ["N₂ gas at 1000 K and 1 bar", "solid GaN from the Materials Project", "solid LaGaN (structure by analogy)"]}, "unpaired_electrons": {"+1": 1, "0": 0}, "capture_of_a_carrier": {"charge_before": 1, "captures": "electron", "zero_phonon_line_eV": 4.29, "relaxation_energy_eV": 0.64, "mean_phonon_energy_meV": 68, "huang_rhys_factor": 9.4, "classical_barrier_to_nonradiative_capture_eV": 5.17, "emission_peak_if_radiative_eV": 3.65, "emission_width_at_300_K_eV": 0.53}}, "bader_charges": {"method": "Bader's partition of r²SCAN's density in our DFT code, on VASP's structures and spins, in units of e. They are usually much smaller than formal charges.", "by_the_cell's_charge": {"0": {"guest": 1.79, "atom_that_it_replaces": 1.65, "nearest_neighbours": [{"element": "N", "count": 4, "mean_charge": -2.33, "in_the_perfect_crystal": -2.29}]}}}, "second_code": {"method": "Our DFT code repeated the stable states in r²SCAN as single points on VASP's structures and spins, with its own PAW files and its own energies of the elements. It then searched each for a lower electronic state, with the spin free and the atoms held. The structures, the band edges, any change in a larger supercell and any hydrogen-like estimate are taken from the first calculation, so those aren't checked. For a localised carrier only the closed shell at its structure was repeated, since its energy is taken from that.", "levels_above_valence_band": {"(+1/0)": {"VASP_eV": 0.94, "dft_eV": 0.93, "difference_as_percent_of_the_gap": -0.2}}, "formation_energy_from_the_elements_in_mid_gap": {"VASP_eV": 1.51, "dft_eV": 1.58, "difference_as_percent": 4.7}, "search_by_charge": {"0": "It found no state more than 0.05 eV lower."}}}, "HSE06": {"method": {"name": "HSE06 supercell at one k-point, with the atoms relaxed from where r²SCAN left them after a search in PBEsol, and also from where the other hybrid did, and corrected for its size, with r²SCAN's changes of energy in a larger supercell of 128 atoms", "program": "Our DFT code, after the semilocal runs in VASP 6.6.1, with our own scripts for the search, the relaxations and the size correction", "known_error": "As it's run here, against 18 measured levels of s and p elements on a site (13 in Si or Ge), this method was 0.08 eV off on average, or 9% of the gap (36% at worst), and mostly too high, where guessing mid-gap is 32% off. That passed our mark. The tests of the method as it's run here weren't blind: the calculation, and our rules for which values count, were refined after results on those cases had been seen, though nothing was fitted to them. It usually binds a localised hole less deeply than the study in r²SCAN does."}, "values": {"host_band_gap_eV": 5.23, "stable_charges": [1, 0], "transition_levels": [{"charges": "+1/0", "above_valence_band_eV": 0.62, "below_conduction_band_eV": 4.61}], "capture_of_a_carrier": {"charge_before": 1, "captures": "electron", "zero_phonon_line_eV": 4.61, "relaxation_energy_eV": 0.75, "mean_phonon_energy_meV": 70, "huang_rhys_factor": 10.7, "classical_barrier_to_nonradiative_capture_eV": 4.96, "emission_peak_if_radiative_eV": 3.86, "emission_width_at_300_K_eV": 0.58}}}, "DD-RSH-CAM": {"method": {"name": "DD-RSH-CAM supercell at one k-point, with the atoms relaxed from where r²SCAN left them after a search in PBEsol, and also from where the other hybrid did, and corrected for its size, with r²SCAN's changes of energy in a larger supercell of 128 atoms", "program": "Our DFT code, after the semilocal runs in VASP 6.6.1, with our own scripts for the search, the relaxations and the size correction", "known_error": "As it's run here, against 16 measured levels of s and p elements on a site (13 in Si or Ge), this method was 0.10 eV off on average, or 10% of the gap (42% at worst), and mostly too high, where guessing mid-gap is 31% off. That passed our mark. It gave no value for 2 more. The tests of the method as it's run here weren't blind: the calculation, and our rules for which values count, were refined after results on those cases had been seen, though nothing was fitted to them. Localised holes have come out over 1 eV too deep, which for Li in MgO is over 150% of the measured depth."}, "values": {"host_band_gap_eV": 5.99, "stable_charges": [2, 1, 0], "transition_levels": [{"charges": "+2/+1", "above_valence_band_eV": 0.43, "below_conduction_band_eV": 5.55}, {"charges": "+1/0", "above_valence_band_eV": 1.24, "below_conduction_band_eV": 4.75}], "capture_of_a_carrier": {"charge_before": 1, "captures": "electron", "zero_phonon_line_eV": 4.75, "relaxation_energy_eV": 0.74, "mean_phonon_energy_meV": 72, "huang_rhys_factor": 10.3, "classical_barrier_to_nonradiative_capture_eV": 5.48, "emission_peak_if_radiative_eV": 4.02, "emission_width_at_300_K_eV": 0.58}}}}, "agreement": "The functionals r²SCAN, HSE06 and DD-RSH-CAM agree that this defect can turn positive (a donor level), but not on its charges: in r²SCAN and HSE06 it is stable at a charge of +1 and 0; in DD-RSH-CAM at +2, +1 and 0. A level counts here however deep it is, and needn't dope the crystal. The one level that can be compared is (+1/0): r²SCAN, HSE06 and DD-RSH-CAM put it 18%, 12% and 21% of the way up their gaps, and differ by 9% of the gap. These results aren't independent: the hybrids start from r²SCAN's structures and spins, or from each other's, and try no other charge, and r²SCAN takes HSE06's band edges.", "formation_energy_from_the_elements_in_mid_gap": {"about": "The guest comes from its element at 0 K, and any atom that it replaces returns to its own, so no compound limits their chemical potentials. The Fermi level is in the middle of HSE06's gap, and each method has its own lowest charge there. The elements have r²SCAN's structures and magnetic orders in each method, but for weak moments and moves worth under 0.05 eV, and any change that r²SCAN found in a larger supercell is added in each. Unless it's noted otherwise, the r²SCAN and rev-vdW-DF2 values are VASP's, shifted by our DFT code's difference from it on single points in r²SCAN. The HSE06 value comes from the same code and supercells as its levels, with no dispersion forces. The rev-vdW-DF2 value comes from single points in VASP on r²SCAN's structures and spins, at each charge within 0.5 eV of the lowest in r²SCAN. HSE06's and rev-vdW-DF2's formation energies haven't been checked against measurements. HSE06's value rests on elemental La, and a hybrid is poorly suited to a metal with partly filled d bands.", "r²SCAN": {"program": "VASP, shifted towards our DFT code", "charge": 0, "energy_eV": 1.58}, "HSE06": {"program": "our DFT code", "charge": 0, "energy_eV": 1.55, "by_charge_with_fermi_level_at_valence_band_top_eV": {"+1": 0.93, "0": 1.55}}, "rev-vdW-DF2": {"program": "VASP, shifted towards our DFT code", "charge": 0, "energy_eV": 1.62}, "agreement": {"on_the_sign": "they agree", "spread_eV": 0.07, "spread_as_percent_of_the_mean_size": 4}}, "explaining_quantities": {"about": "These are for the first supercell, and the charges that came out stable, except those whose energy is only an estimate. Each functional relaxes from the last one's structure, and stops once it's predicted to gain under 8 meV more (16 in r²SCAN, after its first step), so distances may be a few hundredths of an Å off its own minimum, or still the last one's. One k-point can split bonds that should be equal, by as much as 6% for a soft centre in a narrow gap, and so a splitting of that size doesn't show a real distortion. A guest's move off its site may be false too. Orbitals are Kohn–Sham ones at the supercell's one k-point, which misses the band edges, and count from that functional's own valence-band top with no correction for the cell's charge, so they aren't transition levels. The nearest atoms needn't all be bonded.", "host_band_edges_on_r²SCAN's_structure_with_the_mean_potentials_aligned": {"r²SCAN": {"valence_band_top_eV": 0.0, "conduction_band_bottom_eV": 4.48}, "HSE06": {"valence_band_top_eV": -0.63, "conduction_band_bottom_eV": 4.59}}, "host_static_permittivity_in_r²SCAN_principal_values": [8.0, 8.0, 9.3], "r²SCAN": {"moments_and_shares": "within VASP's atomic spheres", "nearest_atoms_of_the_replaced_atom_Å": {"N": [1.94, 1.94, 1.94, 1.95]}, "by_charge": {"+1": {"nearest_atoms_Å": {"N": [2.25, 2.25, 2.25, 2.29]}, "guest_off_its_site_Å": 0.18, "largest_move_of_a_host_atom_Å": 0.49, "percent_of_the_trapped_carrier_on_the_guest": 20}, "0": {"nearest_atoms_Å": {"N": [2.26, 2.26, 2.27, 2.32]}, "guest_off_its_site_Å": 0.02, "largest_move_of_a_host_atom_Å": 0.38, "the_cell's_moment_μB": 0, "highest_filled_orbital": {"eV": 0.23, "percent_on_the_guest": 16}, "lowest_empty_orbital": {"eV": 5.21, "percent_on_the_guest": 49}}}}, "HSE06": {"moments_and_shares": "Hirshfeld's and Voronoi's, in our DFT code", "nearest_atoms_of_the_replaced_atom_Å": {"N": [1.93, 1.93, 1.94, 1.95]}, "by_charge": {"+1": {"nearest_atoms_Å": {"N": [2.24, 2.25, 2.27, 2.3]}, "guest_off_its_site_Å": 0.18, "largest_move_of_a_host_atom_Å": 0.51, "the_cell's_moment_μB": 1, "moment_on_the_guest_μB": 0.11, "highest_filled_orbital": {"eV": -0.01, "percent_on_the_guest": 6}, "lowest_empty_orbital": {"eV": 1.56, "percent_on_the_guest": 11}}, "0": {"nearest_atoms_Å": {"N": [2.25, 2.25, 2.26, 2.32]}, "guest_off_its_site_Å": 0.01, "largest_move_of_a_host_atom_Å": 0.37, "the_cell's_moment_μB": 0, "highest_filled_orbital": {"eV": 0.16, "percent_on_the_guest": 9}, "lowest_empty_orbital": {"eV": 6.08, "percent_on_the_guest": 12}}}}, "DD-RSH-CAM": {"moments_and_shares": "Hirshfeld's and Voronoi's, in our DFT code", "nearest_atoms_of_the_replaced_atom_Å": {"N": [1.93, 1.93, 1.94, 1.95]}, "by_charge": {"+2": {"nearest_atoms_Å": {"N": [2.21, 2.22, 2.27, 2.36]}, "guest_off_its_site_Å": 0.12, "largest_move_of_a_host_atom_Å": 0.46, "the_cell's_moment_μB": 2, "moment_on_the_guest_μB": 0.2, "highest_filled_orbital": {"eV": -0.22, "percent_on_the_guest": 6}, "lowest_empty_orbital": {"eV": 2.41, "percent_on_the_guest": 10}}, "+1": {"nearest_atoms_Å": {"N": [2.23, 2.23, 2.28, 2.3]}, "guest_off_its_site_Å": 0.15, "largest_move_of_a_host_atom_Å": 0.49, "the_cell's_moment_μB": 1, "moment_on_the_guest_μB": 0.11, "highest_filled_orbital": {"eV": 0.0, "percent_on_the_guest": 6}, "lowest_empty_orbital": {"eV": 2.74, "percent_on_the_guest": 12}}, "0": {"nearest_atoms_Å": {"N": [2.25, 2.25, 2.26, 2.32]}, "guest_off_its_site_Å": 0.01, "largest_move_of_a_host_atom_Å": 0.37, "the_cell's_moment_μB": 0, "highest_filled_orbital": {"eV": 0.13, "percent_on_the_guest": 9}, "lowest_empty_orbital": {"eV": 6.97, "percent_on_the_guest": 5}}}}}, "structure": {"host": {"relaxed_in": "r²SCAN", "relaxed_by": "our DFT code", "cell": {"a": 10.019, "b": 6.231, "c": 7.364, "beta": 132.87}, "sites": [["Ga", "2a", 0, 0, 0], ["Al", "2a", 0.0854, 0, 0.6667], ["Al", "2a", 0.5012, 0, 0.0005], ["Al", "2a", 0.5827, 0, 0.666], ["Al", "4b", 0.2511, 0.2502, 0.5008], ["Al", "4b", 0.3348, 0.2494, 0.1681], ["N", "2a", 0.3109, 0, 0.0007], ["N", "2a", 0.3929, 0, 0.6667], ["N", "2a", 0.8052, 0, 1], ["N", "2a", 0.8928, 0, 0.6602], ["N", "4b", 0.0613, 0.2506, 0.5008], ["N", "4b", 0.1471, 0.2548, 0.1709]], "starting_structure": "an ordered model of a disordered alloy, made by putting other elements into a structure from the Materials Project or the Crystallography Open Database and relaxing it with the learned potential PET-OMat"}, "defect_in_r²SCAN": {"supercell_vectors_Å": [[-5.009, -6.231, -5.396], [5.009, -6.231, 5.396], [-5.01, -6.231, 5.398]], "the_16_nearest_atoms_from_the_guest_by_charge_Å": {"+1": [["N", 0.66, 1.77, 1.22], ["N", 0.66, -1.77, 1.22], ["N", 0.76, 0.0, -2.12], ["N", -2.29, 0.0, 0.18], ["N", 2.99, 0.0, 0.16], ["Al", -0.05, 1.64, -2.65], ["Al", -0.05, -1.64, -2.65], ["Al", -2.67, 0.0, -1.65], ["Al", 2.67, 0.0, -1.72], ["Al", -0.02, 3.17, 0.21], ["Al", -0.02, -3.17, 0.21], ["Al", 2.52, 1.6, 1.13], ["Al", 2.52, -1.61, 1.13], ["Al", -2.62, 1.58, 1.11], ["Al", -2.62, -1.58, 1.11], ["Al", -0.03, 1.6, 2.92]], "0": [["N", 0.74, 1.83, 1.08], ["N", 0.74, -1.83, 1.08], ["N", 0.76, 0.0, -2.13], ["N", -2.32, 0.0, 0.01], ["N", 3.05, 0.0, 0.02], ["Al", 0.03, -3.18, 0.04], ["Al", 0.03, 3.18, 0.04], ["Al", 0.03, -1.57, -2.77], ["Al", 0.03, 1.57, -2.77], ["Al", 2.58, -1.61, 0.96], ["Al", 2.58, 1.62, 0.96], ["Al", -2.62, 0.0, -1.82], ["Al", -2.61, -1.58, 0.94], ["Al", -2.61, 1.58, 0.94], ["Al", 2.6, 0.0, -1.86], ["Al", 0.03, -1.63, 2.77]]}}}, "notes": {"on all the methods": ["Charges from +2 to −4 were calculated, in a supercell of 64 atoms whose images lie 9.6 Å apart. There, at one mean-value k-point, away from Γ, VASP relaxed 50 defect structures with PBEsol, and then, with r²SCAN, the best at each charge that the defect held. A relaxation stops, often at its first step in the second functional, once it is predicted to gain under 4 meV more in the first or 8 meV in the second (16 after its first step), and that gain is counted. One that runs out of steps may have up to 50 meV left. The size correction (after Kumagai and Oba) uses a static permittivity of 8.0 to 9.3 by axis. Of the structures in PBEsol, 8 began from random distortions, at charges of +1 and 0. Where PBEsol left other forms near the best there, the lowest few were relaxed in r²SCAN too. Last, two in PBEsol began from the best structure of a nearby charge. That stage found no clearly lower state that is counted.", "An electron that might trap itself beside it wasn't sought.", "Only the nearest neighbours are listed, so longer bonds may be left out.", "Every value leaves out spin–orbit coupling, which in r²SCAN hardly changes the host's gap.", "The host was relaxed with its symmetry kept. On a coarser k-mesh that both codes took, VASP's gap with the supercell's PAW files differs from our DFT code's in HSE06 by −0.008 eV (−0.2%), and in DD-RSH-CAM by −0.045 eV (−0.7%). The conduction-band bottom is set by our DFT code's gap, so depths below it from VASP's cells would change by as much against VASP's own.", "DD-RSH-CAM's share of exact exchange comes from the electronic permittivity in r²SCAN, and wasn't made self-consistent. Fitted to the screening in the random-phase approximation on r²SCAN's bands, its inverse range is 1.44 Å⁻¹.", "The search can still miss a lower structure. In 91 settled defects of a random sample, twelve further random starting structures at each charge that they held lowered the least energy at some Fermi level by over 0.1 eV in 11, in r²SCAN's first supercell. The median of those falls was 0.4 eV (17% of the gap), and the largest 1.9 eV. Counting unstable charges too, 27 of 424 states fell by over 0.1 eV. This record's values include no such further random structures.", "To scale any error here, 0.1 eV is 1.9% of this crystal's gap in HSE06. The tests and other runs of ours that the methods' notes cite mostly used earlier builds of the programs."], "on r²SCAN": ["Aligned by the mean electrostatic potential, HSE06's valence-band top lies 0.63 eV below r²SCAN's, and its conduction-band bottom 0.11 eV above r²SCAN's, whose gap is 4.48 eV with the supercell's settings. Unless it is said below, a deep level stays put while those edges move, so its depth changes by that edge's shift.", "With r²SCAN, VASP also relaxed the states that are stable or nearly so in a larger supercell, of 128 atoms whose images lie 11.8 Å apart, and corrected them likewise. That changed their energies by +0.05 eV at +1, +0.06 eV at +1 with the hole trapped and +0.12 eV at 0. The results include those changes, while the structures and the relaxation that follows a capture are the first cell's. Any other charge takes the change of the nearest one that was repeated without a trapped carrier. Counting from the valence-band top, the first cell alone gave (+1/0) at 0.88 eV. A still larger cell might move the formation energy by up to as much again, either way.", "At the level (+1/0) the hole is localised on a single N (one with 3 Al and 1 La neighbours). Its energy is taken from the orbital that it empties, in the distorted cell with that orbital filled, since r²SCAN would spread it out, and moves with the valence-band top from r²SCAN to HSE06.", "At a charge of 0, it has 4 N at 2.26 to 2.32 Å, where Ga had 4 N at 1.94 Å. At a charge of +1 the defect has the localised hole. 52% of its orbital is on one N, with 20% on one La nearby. The N's 3 bonds to Al, of 1.85 Å, lengthen by between 0.06 and 0.09 Å, and its bond to La, of 2.27 Å, shortens by 0.02 Å.", "These energies put the crystal 2 meV per atom above its competing phases of other formulas, which is within the functional's error, so it is taken as level with them, which narrows the chemical potentials' range or fixes them.", "At a charge of +1 the defect can capture an electron from the conduction-band bottom, which frees 4.29 eV. The atoms then move, by 2.2 amu^½ Å in mass-weighted distance, and give 0.64 eV to phonons, so the emission peaks at 3.65 eV. Of that relaxation, 0.23 eV is the correction for the cell's size, mostly for the ions' polarisation beyond it. The motion and its forces are only those within the cell. By the forces that set off that motion, the phonons' mean energy is 68 meV, and so the Huang–Rhys factor is 9.4. That makes the band 0.49 eV wide at half its height in the cold, and 0.53 eV at 300 K. The two states' parabolas cross 5.2 eV up, which is the classical barrier to capture without light. Any error in HSE06's gap passes into these energies. Stiff modes rule the phonons' mean energy, so the Huang–Rhys factor is a lower bound. In our tests of an earlier version of this method in GaN, emission peaks were 0.15 to 0.9 eV too low, or 4 to 26% of its gap.", "Where La has a partly filled d or f shell, its levels are less sure, since r²SCAN misplaces such a shell.", "These numbers aren't settled, and are only for information. With the Fermi level at the valence-band top, the formation energy came out at 3.16 eV at a charge of +2.", "With the Fermi level at the valence-band top, the formation energy is 15.33 eV at a charge of −2, 21.96 eV at −3 and 28.97 eV at −4. By these runs those charges are never stable, and in a larger cell the defect may not keep them.", "N₂ is taken as no richer than at 1000 K and 1 bar, and all else is at 0 K.", "The supercell's shape and volume were held, and the strain around this La reaches its images, so the formation energies may be too high or too low.", "HSE06 often makes so wide a gap too narrow, by a few tenths of an eV or, in the widest, by over 2 eV, so levels may lie further from one edge or both than is given, and one just inside the true gap may be missed. The edges' error also passes into the formation energies of charged states, and of those with a shallow or localised carrier.", "The chemical potentials rest on energies at 0 K in r²SCAN, by our DFT code, of the elements, the host and any competing phases, each relaxed within its symmetry and searched for lower magnetic states in small cells. Those phases were picked from lists of known and predicted crystals by earlier calculations and learned potentials' estimates, so one may have been missed. Unmeasured cells that seem to be only the host with a little of the guest weren't counted.", "The potentials depend on a compound of which our lists have no measured structure. If it isn't really so stable, the defect would usually cost less."], "on HSE06": ["Our DFT code then relaxed the perfect cell and nine of the defect's structures in HSE06, on the same lattice. The perfect cell's atoms moved by up to 0.01 Å, which gained 0.01 eV, and the defect's structures were given the same moves beforehand. The valence-band top and the gap of 5.23 eV are HSE06's by our DFT code for the crystal's own cell, whose atoms were relaxed likewise, but on a k-mesh and with its symmetry kept. That hardly changed the gap.", "At each structure's end our DFT code searched for a lower electronic state, with the net spin free. The atoms were held in that search, so it can miss a state that is lower only once they have moved. For the states that count it found none more than 0.03 eV lower.", "At a charge of +2 the defect was also relaxed from the structure and spin that it has in DD-RSH-CAM, which gave the state that counts, whose gain on relaxing is from there.", "With r²SCAN, VASP also relaxed the states that are stable or nearly so in a larger supercell, of 128 atoms whose images lie 11.8 Å apart, and corrected them likewise. That changed their energies by +0.06 eV at +1 and +0.12 eV at 0. HSE06 wasn't run in that cell, and its energies at those charges are given the same changes. Any other charge takes the change of the nearest one that was repeated without a trapped carrier. Where its own hole is spread and not trapped, that state takes the change of the one without it.", "As the Fermi level rises through the gap, the defect's charge goes from +1 to 0. (+1/0) lies 0.62 eV above the valence-band top and 4.61 eV below the conduction-band bottom. No negative state was found to be stable in the gap.", "Counting from the valence-band top, the study from r²SCAN's energies, in the same gap, has (+1/0) at 0.94 eV. That study's energy at a charge of +1 isn't plain r²SCAN's, whose self-interaction tends to spread a carrier. The trapped hole's energy is taken from its orbital, as calculated in the same structure without that carrier.", "At a charge of 0, it has 4 N at 2.25 to 2.32 Å, where Ga had 4 N at 1.93 Å. At a charge of +1, with one unpaired electron and 60% of the atoms' spin on one N, it has 4 N at 2.24 to 2.30 Å, where Ga had 4 N at 1.93 Å.", "The defect's own relaxation in HSE06 gained 0.01 eV at +2, 0.06 eV at +1, 0.01 eV at 0, 0.02 eV at −1, 0.01 eV at −2, 0.02 eV at −3 and 0.03 eV at −4. With self-interaction taken out, the study in r²SCAN traps a hole 0.94 eV from the valence-band top, at a charge of +1. Methods can differ by half an eV or more on such a carrier, even on one structure.", "At a charge of +1 the defect can capture an electron from the conduction-band bottom, which frees 4.61 eV. The atoms then move, by 2.3 amu^½ Å in mass-weighted distance, and give 0.75 eV to phonons, so the emission peaks at 3.86 eV. Of that relaxation, 0.20 eV is the correction for the cell's size, mostly for the ions' polarisation beyond it. The motion and its forces are only those within the cell. By the forces that set off that motion, the phonons' mean energy is 70 meV, and so the Huang–Rhys factor is 11. That makes the band 0.54 eV wide at half its height in the cold, and 0.58 eV at 300 K. The two states' parabolas cross 5.0 eV up, which is the classical barrier to capture without light. Any error in HSE06's gap passes into these energies. Stiff modes rule the phonons' mean energy, so the Huang–Rhys factor is a lower bound. This hybrid's light, as it's calculated here, wasn't checked against measurement.", "Where La has a partly filled d or f shell, its levels are less sure, since its starting structures and spins come from semilocal functionals, and a hybrid too can misplace such a shell.", "HSE06 often makes so wide a gap too narrow, by a few tenths of an eV or, in the widest, by over 2 eV, so levels may lie further from one edge or both than is given, and one just inside the true gap may be missed.", "The search can miss holes that are trapped on separate anions, and the hybrid was given a further start for them only where its notes say so, on one choice of atoms. So a state with several holes may lie lower than any here, by some tenths of an eV or more, which would move or add levels on the valence band's side."], "on DD-RSH-CAM": ["Our DFT code then relaxed the perfect cell and ten of the defect's structures in DD-RSH-CAM, on the same lattice. The perfect cell's atoms moved by up to 0.01 Å, which gained 0.00 eV, and the defect's structures were given the same moves beforehand. The valence-band top and the gap of 5.99 eV are DD-RSH-CAM's by our DFT code for the crystal's own cell, whose atoms were relaxed likewise, but on a k-mesh and with its symmetry kept. That hardly changed the gap. DD-RSH-CAM's share of exact exchange falls from 100% at short range to 23% at long range, which is the inverse of the crystal's electronic permittivity, and is half way between at 0.3 Å.", "At each structure's end our DFT code searched for a lower electronic state, with the net spin free. The atoms were held in that search, so it can miss a state that is lower only once they have moved. For the states that count it found none more than 0.03 eV lower.", "At a charge of +2 the defect was also relaxed from the structure and spin that it has in HSE06, which gave no clearly lower state that it holds tightly.", "With r²SCAN, VASP also relaxed the states that are stable or nearly so in a larger supercell, of 128 atoms whose images lie 11.8 Å apart, and corrected them likewise. That changed their energies by +0.06 eV at +1 and +0.12 eV at 0. DD-RSH-CAM wasn't run in that cell, and its energies at those charges are given the same changes. Any other charge takes the change of the nearest one that was repeated without a trapped carrier. Where its own hole is spread and not trapped, that state takes the change of the one without it.", "As the Fermi level rises through the gap, the defect's charge goes from +2 to +1, then 0. (+2/+1) lies 0.43 eV above the valence-band top and 5.55 eV below the conduction-band bottom. (+1/0) lies 1.24 eV above the valence-band top and 4.75 eV below the conduction-band bottom. No negative state was found to be stable in the gap (though the crossing (0/−1) lies only 0.42 eV inside the conduction band).", "Counting from the valence-band top, the study from r²SCAN's energies, in HSE06's gap of 5.2 eV, has (+1/0) at 0.94 eV. That puts (+1/0) 4.29 eV below HSE06's conduction-band bottom. That study's energy at a charge of +1 isn't plain r²SCAN's, whose self-interaction tends to spread a carrier. The trapped hole's energy is taken from its orbital, as calculated in the same structure without that carrier.", "At a charge of 0, it has 4 N at 2.25 to 2.32 Å, where Ga had 4 N at 1.94 Å. At a charge of +1, with one unpaired electron and 65% of the atoms' spin on one N, it has 4 N at 2.23 to 2.30 Å, where Ga had 4 N at 1.94 Å. At a charge of +2, with two unpaired electrons and 65% of the atoms' spin on two N, it has 4 N at 2.21 to 2.36 Å, where Ga had 4 N at 1.94 Å.", "The defect's own relaxation in DD-RSH-CAM gained 0.27 eV at +2, 0.08 eV at +1, 0.01 eV at 0, 0.02 eV at −1, 0.01 eV at −2, 0.03 eV at −3 and 0.03 eV at −4. With self-interaction taken out, the study in r²SCAN traps a hole 0.94 eV from the valence-band top, at a charge of +1. Methods can differ by half an eV or more on such a carrier, even on one structure.", "At a charge of +1 the defect can capture an electron from the conduction-band bottom, which frees 4.75 eV. The atoms then move, by 2.0 amu^½ Å in mass-weighted distance, and give 0.74 eV to phonons, so the emission peaks at 4.02 eV. Of that relaxation, 0.21 eV is the correction for the cell's size, mostly for the ions' polarisation beyond it. The motion and its forces are only those within the cell. By the forces that set off that motion, the phonons' mean energy is 72 meV, and so the Huang–Rhys factor is 10. That makes the band 0.54 eV wide at half its height in the cold, and 0.58 eV at 300 K. The two states' parabolas cross 5.5 eV up, which is the classical barrier to capture without light. Any error in DD-RSH-CAM's gap passes into these energies. Stiff modes rule the phonons' mean energy, so the Huang–Rhys factor is a lower bound. This hybrid's light, as it's calculated here, wasn't checked against measurement.", "Where La has a partly filled d or f shell, its levels are less sure, since its starting structures and spins come from semilocal functionals, and a hybrid too can misplace such a shell.", "The search can miss holes that are trapped on separate anions, and the hybrid was given a further start for them only where its notes say so, on one choice of atoms. So a state with several holes may lie lower than any here, by some tenths of an eV or more, which would move or add levels on the valence band's side."]}, "run_times": ["HSE06 single point, with a search for lower states, in our DFT code, 2 runs (64 atoms): 83 to 99 s each on 8 vCPUs (AMD EPYC, Intel Xeon).", "HSE06 relaxation, with a search for lower states, in our DFT code, 10 runs (64 atoms): 53 to 994 s each on 8 vCPUs (AMD EPYC, Intel Xeon).", "HSE06 band edges of the host in our DFT code (16 atoms): 16 s on 16 vCPUs (AMD EPYC).", "HSE06 relaxation of the host's own cell in our DFT code (16 atoms): 155 s on 8 vCPUs (Intel Xeon).", "HSE06 band edges of the host in our DFT code (16 atoms): 84 s on 8 vCPUs (Intel Xeon).", "DD-RSH-CAM single point, with a search for lower states, in our DFT code, 2 runs (64 atoms): 124 to 222 s each on 8 vCPUs (AMD EPYC, Intel Xeon).", "DD-RSH-CAM relaxation, with a search for lower states, in our DFT code, 11 runs (64 atoms): 70 to 1,579 s each on 8 vCPUs (AMD EPYC, Intel Xeon).", "DD-RSH-CAM band edges of the host in our DFT code (16 atoms): 28 s on 16 vCPUs (AMD EPYC).", "DD-RSH-CAM relaxation of the host's own cell in our DFT code (16 atoms): 94 s on 8 vCPUs (AMD EPYC).", "DD-RSH-CAM band edges of the host in our DFT code (16 atoms): 79 s on 8 vCPUs (AMD EPYC).", "HSE06 single point of a reference in our DFT code, 2 runs (4 atoms): 38 to 67 s each on 8 vCPUs (AMD EPYC).", "r²SCAN single point, with a search for lower states, in our DFT code, 3 runs (64 atoms): 20 to 90 s each on 8 vCPUs (AMD EPYC, Intel Xeon).", "r²SCAN single point of a reference in our DFT code, 2 runs (4 atoms): 4 to 13 s each on 8 vCPUs (AMD EPYC, Intel Xeon)."]}